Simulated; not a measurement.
{"formula": "Pd4In3Sn", "space_group": "Im-3m", "property": "plasma frequency and Fermi velocity", "method": {"name": "r²SCAN", "program": "The DFT code and BoltzTraP2 26.3.1", "known_error": "In our tests on 28 metals, its plasma frequencies missed the measured ones by 13% in the median and were mostly too high, most of all in the magnets Fe and FeSn, at 1.7 and 2.6 times the measured."}, "notes": ["BoltzTraP2 interpolated the bands from 897 irreducible k-points. The sums over the Fermi surface are at 300 K, without spin–orbit coupling. The plasma frequency is Drude's, unscreened. All electrons are taken to have one mean free path λ, which isn't calculated. Correlations that make electrons heavier are left out."], "structure": {"cell": {"a": 6.564}, "sites": [["Pd", "8c", 0.25, 0.25, 0.25], ["In", "6b", 0, 0.5, 0.5], ["Sn", "2a", 0, 0, 0]], "relaxed_in": "r²SCAN", "starting_structure": "a calculated one from the Alexandria database"}, "values": {"plasma_frequency_eV": 6.41, "rms_fermi_velocity_1e5_m_per_s": 10.0, "resistivity_times_mean_free_path_1e-16_ohm_m2": 12.3}, "ground_state": {"method": "r²SCAN", "program": "dft", "energy_above_hull_meV_per_atom": 49, "magnetic_order": "none"}, "notes_on_the_results": {"notes": ["On their own k-mesh, these sums have 0.28 states per eV and atom at the Fermi level."]}, "run_times": {"this_property": ["r²SCAN single point with band energies, 3 runs (8 atoms, 7×7×7 k-mesh): from 8 s (bands at 29 k-points) to 12 s (bands at 72 k-points) on 4 vCPUs (AMD EPYC), summing to 29 s.", "r²SCAN single point with band energies, 6 runs (8 atoms, 7×7×7 k-mesh): from 10 s (bands at 364 k-points) to 15 s (bands at 320 k-points) on 16 vCPUs (AMD EPYC), summing to 76 s.", "BoltzTraP2, band interpolation and Boltzmann transport, 5 runs (8 atoms, 4 bands): from 10 s (29 irreducible k-points) to 19 s (897 irreducible k-points) on 4 vCPUs (Intel Xeon), summing to 61 s.", "Together these used 26 vCPU-minutes."]}}